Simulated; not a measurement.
{"formula": "Cr5Ge3", "space_group": "I4/mcm", "property": "thermal expansion", "method": {"name": "the quasi-harmonic approximation to first order (Grüneisen's relation), by finite displacements in r²SCAN", "program": "The DFT code for the forces and stresses, with our own scripts for the phonons and their sums", "known_error": "In our test of r²SCAN on 24 metals, mostly elements, the mean coefficient near 300 K was typically 10% from the measured one, and nine in ten were within 27%, while along an axis r²SCAN and PBEsol differed by up to 7 × 10⁻⁶/K in seven metals, and by 17 in a layered one."}, "notes": ["The phonons are frozen waves at one special wavevector, in a supercell of 32 atoms, with the crystal pulled and pushed by up to 0.8%.", "The modes and the stiffness are kept as at 0 K, so above 300 K a real crystal's coefficient usually rises further than these do.", "The full quasi-harmonic approximation, which lets the crystal soften as it swells, is no surer than the first order. Here the full approximation takes each frequency as a straight line in the strain. In our test on seven cubic crystals, a fifth to a third of its rise over the first-order value came from that simplification.", "In our test, a finer set of wavevectors typically moved the Grüneisen parameter of a group of modes by under 0.1, but by up to 0.4, and its mean frequency by up to 6%.", "The listed modes are at the volume of 0 K, and their Grüneisen parameters are for pressure from all sides. A single mode's is less sure than a group's, above all at a low frequency.", "In a metal the axes are much less sure than their mean.", "Left out are defects, melting and other changes of phase, and any anharmonicity beyond the modes' shift with strain.", "The spins are held in their order of 0 K at every temperature, so the change of volume as that order is lost, as in Invar, is left out too, as is their heat capacity.", "Heat's excitation of an ion's low-lying d or f levels isn't calculated, so where such levels are unequally filled the axes can be far off.", "In our test of r²SCAN on magnetic metals, the mean coefficient was 1% too high for Fe, 18% too high for Co, 19% too low for Ni (against values from memory), and 2.4 times the measured one for Cr, which is near its Néel point.", "A mean coefficient is over the directions, and at one temperature unless a range is named. The bulk moduli are Reuss's bound. Those at 0 and 300 K are the static lattice's at those temperatures' volumes, so they have only the softening that comes from swelling. The modes are grouped by frequency, and their Grüneisen parameters are weighted by heat capacity. Those, the thermal pressures and any compliances are at the volume of 0 K with zero-point motion, and the mean coefficient is the thermal pressure over three times the modulus there.", "Wavevectors q are in the reciprocal axes of the conventional cell. After ≡ comes the shortest equivalent one.", "The remaining notes are on the crystal's structure and ground state.", "r²SCAN can give a metal moments that are too large, or that the real one lacks, and can choose the wrong order.", "r²SCAN's large moments on Cr made several metals' volumes over 5% too large in our tests."], "caution": "Some of these results are doubtful; see the notes after them.", "structure": {"cell": {"a": 9.737, "c": 4.964}, "sites": [["Cr", "4b", 0, 0.5, 0.25], ["Cr", "16k", 0.0761, 0.2319, 0], ["Ge", "4a", 0, 0, 0.25], ["Ge", "8h", 0.1668, 0.6668, 0]], "relaxed_in": "r²SCAN", "starting_structure": "a calculated one from the Materials Project"}, "values": {"mean_linear_expansion_at_300_K_1e-6_per_K": 18.1, "expansion_by_axis_at_300_K_1e-6_per_K": {"a": 16.8, "b": 16.8, "c": 21}, "thermal_pressure_by_axis_at_300_K_MPa_per_K": {"a": 4.3, "b": 4.3, "c": 4.3}, "compliances_at_0_K_per_TPa": {"S11 + S12": 5.33, "S13": -1.5, "S33": 7.9}, "mean_linear_expansion_by_temperature_1e-6_per_K": {"100 K": 12.3, "200 K": 16.9, "300 K": 18.1, "400 K": 18.5, "500 K": 18.7, "700 K": 18.8, "1000 K": null, "1300 K": null}, "mean_linear_expansion_from_300_to_1000_K_1e-6_per_K": null, "fully_quasi_harmonic_expansion_at_300_K_1e-6_per_K": 19.7, "electrons_part_of_expansion_1e-6_per_K": -0.1, "mean_gruneisen_parameter_at_300_K": 1.61, "mean_frequency_by_third_of_the_modes_cm-1": {"lowest": 98, "middle": 163, "highest": 232}, "gruneisen_parameter_by_third_of_the_modes": {"lowest": 1.6, "middle": 1.8, "highest": 1.6}, "part_of_mean_expansion_by_third_of_the_modes_1e-6_per_K": {"lowest": 6.0, "middle": 6.6, "highest": 5.7}, "thermal_pressure_at_300_K_MPa_per_K": 4.3, "zero_point_swelling_percent_of_volume": 0.69, "volume_at_300_K_Å3_per_atom": 14.98, "density_at_300_K_g_per_cm3": 6.62, "static_bulk_modulus_GPa": 81, "bulk_modulus_at_0_K_GPa": 80, "bulk_modulus_at_300_K_GPa": 77, "heat_capacity_at_constant_pressure_at_300_K_J_per_K_mol_atoms": 24.6, "specific_heat_at_300_K_J_per_g_K": 0.413, "electrons_part_of_heat_capacity_J_per_K_mol_atoms": 0.5, "calculated_wavevectors": [{"at": "q = (0, 0, 1) ≡ (1, 0, 0)", "modes_as_cm-1_and_gruneisen_parameter": [[67, 1.5], [68, 2.1], [68, 2.1], [75, 1.6], [83, 2.0], [85, 1.4], [85, 1.4], [92, 0.8], [92, 0.8], [106, 1.6], [106, 1.6], [113, 1.2], [126, 1.0], [134, 1.7], [134, 1.7], [135, 2.2], [135, 1.4], [144, 2.2], [148, 1.5], [148, 1.5], [154, 2.0], [154, 2.0], [157, 1.6], [161, 2.0], [163, 2.0], [166, 2.0], [167, 1.8], [180, 1.04], [181, 2.03], [181, 2.03], [181, 2.2], [191, 1.37], [192, 1.46], [192, 1.46], [204, 1.73], [204, 1.73], [216, 1.56], [220, 1.4], [223, 1.56], [223, 1.56], [229, 1.62], [229, 1.62], [230, 1.22], [259, 2.41], [264, 1.6], [274, 1.65], [274, 1.65], [277, 1.46]]}]}, "ground_state": {"method": "r²SCAN", "program": "dft", "energy_above_hull_meV_per_atom": 0, "magnetic_order": "antiferromagnetic"}, "notes_on_the_results": {"notes": ["The wavevectors were chosen by the learned potential PET-OMat, which gives 16.2 × 10⁻⁶/K for the mean coefficient at 300 K, on a structure that the potential relaxed and DFT didn't. To judge by it, this set may miss the mean coefficient by 0.5 × 10⁻⁶/K, and an axis by 1.8.", "By 1000 K its length along an axis has changed by over 1.7%, beyond which this first-order theory isn't trusted. At face value, and if the crystal stays solid, its mean coefficients in 10⁻⁶/K are 18.8 at 1000 K, 18.8 at 1300 K and an average of 18.7 from 300 to 1000 K, none of which is counted as a result.", "No mode at these wavevectors has a negative Grüneisen parameter.", "In DFT the crystal has no imaginary mode at the wavevectors that were calculated for these numbers, near the volume that zero-point motion gives it. The electrons are smeared by 0.25 eV, which can hide an instability that comes from states near the Fermi level. The crystal is stable throughout the zone in the learned potential PET-OMat, on a structure that the potential relaxed and DFT didn't.", "A separate calculation of its harmonic spectrum, by frozen waves, found no imaginary mode at its own wavevectors.", "The remaining notes are on the crystal's structure and ground state.", "In its magnetic order, a distortion shifts atoms by up to 0.08 Å, which is averaged out in the structure that is given."]}, "run_times": {"this_property": ["The learned potential PET-OMat, relaxation, and quasi-harmonic phonons in supercells (16-atom unit cell): 2.0 min on 4 vCPUs (AMD EPYC).", "r²SCAN single point, 46 runs (spin-polarised): from 22 s (16 atoms, 160 k-points) to 3.4 min (32 atoms, 63 k-points) on 16 vCPUs, summing to 76 min.", "Together these used 20 vCPU-hours."]}}